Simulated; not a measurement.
{"formula": "Zr3N4", "space_group": "Pnma", "property": "point defect", "of": {"defect": "interstitial H"}, "method": {"name": "r²SCAN supercell at one k-point, searched from several starting structures in PBEsol, corrected for its size, and set against HSE06's band edges", "program": "VASP 6.6.1, with our DFT code for the band edges and the permittivity, and pydefect 0.10.1 for the correction", "known_error": "Hydrogen's levels were 0.07 eV from measured ones on average in eight semiconductors; formation energies were 0.5 eV off for Schottky and Frenkel pairs, nearly all in halides, and a like calculation of neutral oxygen vacancies was 0.8 eV off."}, "notes": ["Charges from +1 to −1 were calculated, in a supercell of 84 atoms whose images lie 9.8 Å apart. There, at one mean-value k-point, away from Γ, VASP relaxed twelve defect structures with PBEsol, and then, with r²SCAN, the best at each charge that the defect held. A relaxation stops, often at its first step in the second functional, once it is predicted to gain under 4 meV more in the first or 8 meV in the second, and that gain is counted. One that runs out of steps may have up to 50 meV left. The size correction (after Kumagai and Oba) uses a static permittivity of 46 to 70 by axis.", "Only its likeliest places were calculated, so a lower one may have been missed. Only the nearest neighbours are listed, so longer bonds may be left out.", "The remaining notes are on the crystal's structure and ground state.", "The gap in r²SCAN is typically 20 to 30% too narrow, by our tests."], "structure": {"cell": {"a": 9.797, "b": 3.282, "c": 10.817}, "sites": [["Zr", "4c", 0.0691, 0.25, 0.1249], ["Zr", "4c", 0.1069, 0.25, 0.5935], ["Zr", "4c", 0.2308, 0.25, 0.8529], ["N", "4c", 0.006, 0.25, 0.7745], ["N", "4c", 0.2624, 0.25, 0.2151], ["N", "4c", 0.3567, 0.25, 0.4819], ["N", "4c", 0.397, 0.25, 0.9723]], "relaxed_in": "r²SCAN", "starting_structure": "a calculated one from the Materials Project"}, "values": {"host_band_gap_eV": 1.98, "stable_charges": [1, -1], "transition_levels": [{"charges": "+1/-1", "above_valence_band_eV": 1.78, "below_conduction_band_eV": 0.2}], "formation_energy_with_fermi_level_at_valence_band_top_eV": {"+1": -0.29, "-1": 3.28}, "formation_energy_with_fermi_level_in_mid_gap_eV": 0.7, "growth_for_these_energies": {"favours_the_defect": "most", "chemical_potentials_from_elements_at_0_K_eV": {"H": -0.71}, "in_equilibrium_with": ["H₂ gas at 1000 K and 1 bar"]}}, "ground_state": {"method": "r²SCAN", "program": "our DFT code", "energy_above_hull_meV_per_atom": 0, "magnetic_order": "none"}, "notes_on_the_results": {"notes": ["Aligned by the mean electrostatic potential, HSE06's valence-band top lies 0.42 eV below r²SCAN's, and its conduction-band bottom 0.15 eV above r²SCAN's, whose gap is 1.41 eV with the supercell's settings. Unless it is said below, a deep level stays put while those edges move, so its depth changes by that edge's shift.", "The level (+1/−1) takes more than one electron at once (negative U), and there the charge 0 lies 0.19 eV higher by a hydrogen-like estimate.", "At a charge of +1, it has 1 N at 1.04 Å. At a charge of −1, it has 3 Zr at 2.03 to 2.13 Å and 6 N at 2.21 to 2.45 Å.", "H₂ is taken as no richer than at 1000 K and 1 bar, and all else is at 0 K. With the Fermi level less than 0.29 eV above the valence-band top its energy is below zero, so it would form until it had pushed the Fermi level back."]}, "run_times": {"this_property": ["Our DFT code, r²SCAN single point (28 atoms, 32 k-points): 14 s on 4 vCPUs (AMD EPYC).", "Our DFT code, HSE06 single point with band energies (28 atoms, 48 k-points, bands at 1 k-point): 4.0 min on 16 vCPUs (AMD EPYC).", "Our DFT code, r²SCAN single point with band energies (28 atoms, 81 k-points, bands at 4 k-points): 9 s on 16 vCPUs (AMD EPYC).", "Our DFT code, r²SCAN DFPT Γ-point phonons, permittivity and Born charges with their ground state (28 atoms, 84 k-points, further k-points of its own for the field's response): 3.0 min on 16 vCPUs (AMD EPYC).", "pydefect, finite-size charge corrections, 12 runs: 2 to 3 s each on 4 vCPUs (AMD EPYC), summing to 31 s.", "Its runs, timed or not, include those on the perfect crystal, and any on an element, but not those behind its hull of competing phases."]}}